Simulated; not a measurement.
{"material": "amorphous Ti₀.₉Sc₀.₁O₁.₉₅ on Ge", "family": "amorphous insulators on silicon, germanium and other cubic channels", "design": {"channel": "Ge", "host": "Ti", "guest": "Sc", "share": 0.1, "nitrogen": 0}, "what": "one periodic stack of amorphous Ti₀.₉Sc₀.₁O₁.₉₅ and Ge(001), with two interfaces", "formula": "Sc4Ti39Ge88O100", "method": "A stack is periodic, with two abrupt interfaces on Ge(001), and has no native oxide, interlayer, hydrogen or fixed charge. The insulator has just enough extra anions to take the electrons of the faces' cut bonds. The insulator was melted and quenched between the faces by the learned potential PET-MAD, with every mass set to 25 u, under restraints that keep the channel whole, its back bonds free of anions, the anions apart and the film unpolarised. Then r²SCAN relaxed it for up to about eight steps at one k-point, with the channel's inner planes held, and lined up the two sides by the potentials at their atoms. The insulator's edges are medians over 6 cells of the glass alone, which PET-MAD quenched and r²SCAN relaxed. They are from PBE0 with 1/ε∞ of exact exchange, in one snapshot of PET-MAD's zero-point and 300 K vibrations. The channel's edges are HSE06's at r²SCAN's lattice, with the valence edge raised as spin–orbit coupling raises r²SCAN's. The code is our DFT code, but for the channel's lattice and spin–orbit shift and the glass's ε∞, which are VASP's.", "check_against_measurements": {"summary": "This method failed its check, against internal photoemission from one group on 12 channels and photoemission from seven groups on silicon. Between channels, a change in the insulator's conduction edge over the channel's valence edge was 0.68 eV off (root mean square), where 0.5 was allowed and predicting no change gives 0.70. A change of insulator was 0.69 eV off for electrons, against 0.64, and 0.87 for holes, against 0.92. Without silica, both were about twice as far off as predicting no change. Against internal photoemission, the conduction edges of insulators other than silica lay 0.5 eV too low on silicon, on average, and 0.5 eV too high on germanium. Barriers for holes were 0.7 eV too high on average, and Al₂O₃'s and HfO₂'s on silicon 0.9 to 2.3 eV too high. Nine of the alloy channels weren't compared, SiGe among them. The channel's gap, which the barrier for electrons subtracts, is unchecked, as are the density, the permittivity and the bonds.", "properties": {}}, "caveats": ["The potential feels no long-range field, and it sets where the ions near the interface end up, and so the interface's dipole. Melting eight pairs again in r²SCAN moved their mean barriers by up to 0.7 eV, and the standard errors leave that out.", "A stack has a gap if r²SCAN gives it over 0.3 eV at its one k-point. The others are averaged in, and the mean is unsound if they are the majority.", "By our own rule, a cell is partly crystallised if its cations' strongest Bragg peak is over half a perfect crystal's. Glassy ones have 0.15 to 0.4 of it, and some lie between.", "The hybrid's gaps of these glasses can miss those of real films by about 2 eV either way. Silica's is 9.9 eV against a measured 8.9 (Afanas'ev and Stesmans, 2000)."], "this_stack": {"electron_barrier_ev": 1.429, "hole_barrier_ev": 2.721, "r2scan_gap_at_one_k_point_ev": 0.927}, "mean_of_all_stacks": {"electron_barrier_ev": 1.274, "hole_barrier_ev": 2.876, "percent_with_a_gap": 90.0}, "partly_crystallised": false, "strongest_bragg_peak_of_the_cations": 0.215, "mean_atom_of_the_channel_faces": {"bonds_to_insulator_anions": 2.0, "bonds_to_insulator_cations": 0.0, "bonds_along_the_face": 0.0, "share_with_under_four_bonds": 0.0}, "largest_force_left_ev_angstrom": 0.053, "quench_ps": 14.7, "structure_from_learned_potential": {"lattice_angstrom": [[11.361, 0.0, 0.0], [0.0, 11.361, 0.0], [0.0, 0.0, 31.817]], "sites_fractional": [["Ge", 0.0029, 0.028, 0.4441], ["Ge", 0.219, 0.2295, 0.4528], ["Ge", 0.0278, 0.5281, 0.446], ["Ge", 0.2361, 0.7309, 0.4424], ["Ge", 0.5316, 0.0105, 0.4463], ["Ge", 0.7423, 0.2279, 0.4406], ["Ge", 0.5145, 0.5255, 0.4502], ["Ge", 0.7218, 0.7419, 0.4459], ["Ge", 0.1276, 0.3752, 0.4038], ["Ge", 0.3725, 0.1265, 0.409], ["Ge", 0.1186, 0.8771, 0.4046], ["Ge", 0.3722, 0.6162, 0.4002], ["Ge", 0.6217, 0.3792, 0.4053], ["Ge", 0.8797, 0.1302, 0.3941], ["Ge", 0.6255, 0.8757, 0.3962], ["Ge", 0.8713, 0.6271, 0.4052], ["Ge", 0.0058, 0.2586, 0.3557], ["Ge", 0.2512, 0.9997, 0.3605], ["Ge", 0.9957, 0.7521, 0.359], ["Ge", 0.2492, 0.4942, 0.3568], ["Ge", 0.4965, 0.2511, 0.3605], ["Ge", 0.7522, 0.0006, 0.3545], ["Ge", 0.4958, 0.7467, 0.3566], ["Ge", 0.7503, 0.4988, 0.3591], ["Ge", 0.125, 0.125, 0.3124], ["Ge", 0.375, 0.375, 0.3124], ["Ge", 0.125, 0.625, 0.3124], ["Ge", 0.375, 0.875, 0.3124], ["Ge", 0.625, 0.125, 0.3124], ["Ge", 0.875, 0.375, 0.3124], ["Ge", 0.625, 0.625, 0.3124], ["Ge", 0.875, 0.875, 0.3124], ["Ge", 0.0, 0.0, 0.2678], ["Ge", 0.25, 0.25, 0.2678], ["Ge", 0.0, 0.5, 0.2678], ["Ge", 0.25, 0.75, 0.2678], ["Ge", 0.5, 0.0, 0.2678], ["Ge", 0.75, 0.25, 0.2678], ["Ge", 0.5, 0.5, 0.2678], ["Ge", 0.75, 0.75, 0.2678], ["Ge", 0.125, 0.375, 0.2232], ["Ge", 0.375, 0.125, 0.2232], ["Ge", 0.125, 0.875, 0.2232], ["Ge", 0.375, 0.625, 0.2232], ["Ge", 0.625, 0.375, 0.2232], ["Ge", 0.875, 0.125, 0.2232], ["Ge", 0.625, 0.875, 0.2232], ["Ge", 0.875, 0.625, 0.2232], ["Ge", 0.0, 0.25, 0.1785], ["Ge", 0.25, 0.0, 0.1785], ["Ge", 0.0, 0.75, 0.1785], ["Ge", 0.25, 0.5, 0.1785], ["Ge", 0.5, 0.25, 0.1785], ["Ge", 0.75, 0.0, 0.1785], ["Ge", 0.5, 0.75, 0.1785], ["Ge", 0.75, 0.5, 0.1785], ["Ge", 0.125, 0.125, 0.1339], ["Ge", 0.375, 0.375, 0.1339], ["Ge", 0.125, 0.625, 0.1339], ["Ge", 0.375, 0.875, 0.1339], ["Ge", 0.625, 0.125, 0.1339], ["Ge", 0.875, 0.375, 0.1339], ["Ge", 0.625, 0.625, 0.1339], ["Ge", 0.875, 0.875, 0.1339], ["Ge", 0.0046, 0.9949, 0.0903], ["Ge", 0.2486, 0.253, 0.0903], ["Ge", 0.0004, 0.5026, 0.0886], ["Ge", 0.2513, 0.7501, 0.0867], ["Ge", 0.4974, 0.0026, 0.0878], ["Ge", 0.7485, 0.2479, 0.089], ["Ge", 0.5078, 0.4963, 0.0875], ["Ge", 0.7507, 0.7456, 0.0893], ["Ge", 0.1327, 0.3832, 0.0452], ["Ge", 0.3626, 0.1268, 0.0445], ["Ge", 0.1246, 0.8774, 0.0414], ["Ge", 0.3844, 0.6245, 0.0441], ["Ge", 0.6323, 0.3686, 0.0405], ["Ge", 0.8777, 0.1204, 0.0489], ["Ge", 0.6361, 0.882, 0.0469], ["Ge", 0.8628, 0.6088, 0.043], ["Ge", 0.9947, 0.2566, 0.009], ["Ge", 0.198, 0.0528, 0.9986], ["Ge", 0.9792, 0.7508, 0.0047], ["Ge", 0.2916, 0.4713, 0.9995], ["Ge", 0.4857, 0.2535, 0.001], ["Ge", 0.7874, 0.9751, 0.0015], ["Ge", 0.516, 0.7555, 0.0047], ["Ge", 0.7831, 0.4528, 0.9898], ["O", 0.2714, 0.2296, 0.8059], ["O", 0.6392, 0.8675, 0.6046], ["O", 0.1903, 0.7042, 0.6276], ["O", 0.0908, 0.158, 0.9816], ["O", 0.5906, 0.6353, 0.6878], ["O", 0.4364, 0.8542, 0.9731], ["O", 0.8477, 0.4304, 0.8627], ["O", 0.8988, 0.3486, 0.9784], ["O", 0.8055, 0.9705, 0.7571], ["O", 0.7098, 0.1965, 0.6297], ["O", 0.1613, 0.9011, 0.5806], ["Ti", 0.0579, 0.662, 0.6552], ["Ti", 0.8652, 0.6962, 0.7863], ["O", 0.3334, 0.5765, 0.7007], ["O", 0.7528, 0.0219, 0.5551], ["Ti", 0.4901, 0.891, 0.7775], ["O", 0.3964, 0.8117, 0.5711], ["Ti", 0.923, 0.4164, 0.813], ["O", 0.9806, 0.9285, 0.8973], ["O", 0.8086, 0.2717, 0.4875], ["O", 0.7501, 0.0395, 0.9542], ["O", 0.4959, 0.2798, 0.7704], ["O", 0.1331, 0.6301, 0.4652], ["O", 0.1087, 0.9506, 0.7747], ["O", 0.8941, 0.0044, 0.4827], ["Ti", 0.6711, 0.6552, 0.9224], ["O", 0.2299, 0.4818, 0.7828], ["Ti", 0.4625, 0.6001, 0.8408], ["O", 0.5537, 0.9391, 0.4956], ["O", 0.1549, 0.1407, 0.5681], ["O", 0.6932, 0.1537, 0.7882], ["O", 0.756, 0.8138, 0.4937], ["Ti", 0.9275, 0.7867, 0.8818], ["Ti", 0.2846, 0.4408, 0.8935], ["O", 0.2443, 0.2894, 0.895], ["O", 0.8602, 0.8032, 0.8301], ["O", 0.4898, 0.7532, 0.828], ["O", 0.3131, 0.6093, 0.8642], ["O", 0.221, 0.7607, 0.9404], ["O", 0.3573, 0.9658, 0.7981], ["Ti", 0.7543, 0.0279, 0.8131], ["Ti", 0.5283, 0.8846, 0.8684], ["O", 0.5914, 0.5594, 0.8798], ["O", 0.1367, 0.0811, 0.841], ["O", 0.9428, 0.7736, 0.6508], ["O", 0.6123, 0.6624, 0.9764], ["O", 0.3412, 0.3653, 0.7265], ["O", 0.4146, 0.7769, 0.6489], ["O", 0.6003, 0.791, 0.9048], ["Ti", 0.9098, 0.9261, 0.6621], ["O", 0.2895, 0.0782, 0.7326], ["Ti", 0.1384, 0.6365, 0.9241], ["Ti", 0.7464, 0.9751, 0.5029], ["O", 0.9933, 0.5367, 0.63], ["O", 0.3726, 0.8864, 0.8824], ["O", 0.1614, 0.1588, 0.6623], ["Ti", 0.3612, 0.3567, 0.7926], ["O", 0.7733, 0.4202, 0.6661], ["O", 0.3652, 0.2654, 0.5911], ["Sc", 0.5445, 0.7285, 0.6078], ["O", 0.6648, 0.0981, 0.4611], ["O", 0.4408, 0.1837, 0.6736], ["Ti", 0.3061, 0.0963, 0.6792], ["Ti", 0.9673, 0.0428, 0.7523], ["O", 0.8192, 0.7071, 0.9124], ["O", 0.9736, 0.4669, 0.4924], ["O", 0.5872, 0.6665, 0.4604], ["Ti", 0.231, 0.0608, 0.7884], ["Ti", 0.671, 0.3154, 0.7747], ["O", 0.1742, 0.7269, 0.7886], ["O", 0.6813, 0.2716, 0.9012], ["O", 0.9669, 0.5732, 0.8034], ["O", 0.3914, 0.3643, 0.9783], ["O", 0.5375, 0.0924, 0.5973], ["Ti", 0.2357, 0.2732, 0.5591], ["Ti", 0.1386, 0.2374, 0.8554], ["Ti", 0.1142, 0.8037, 0.7469], ["Ti", 0.9594, 0.0656, 0.8677], ["O", 0.0641, 0.7003, 0.8756], ["O", 0.5416, 0.9776, 0.7355], ["Sc", 0.4687, 0.7888, 0.5147], ["O", 0.1101, 0.3776, 0.7061], ["O", 0.8855, 0.8623, 0.9841], ["Ti", 0.484, 0.3096, 0.7103], ["Ti", 0.6758, 0.0202, 0.6074], ["O", 0.5441, 0.6602, 0.5473], ["Ti", 0.6974, 0.4127, 0.8793], ["O", 0.6634, 0.2342, 0.7122], ["O", 0.7325, 0.4912, 0.9389], ["O", 0.1075, 0.1257, 0.4666], ["O", 0.0067, 0.203, 0.888], ["O", 0.6017, 0.4432, 0.729], ["O", 0.2619, 0.2869, 0.5013], ["Ti", 0.3225, 0.882, 0.9346], ["Ti", 0.2109, 0.4932, 0.7256], ["O", 0.0805, 0.1618, 0.75], ["Ti", 0.1327, 0.0339, 0.6089], ["O", 0.5776, 0.3498, 0.5709], ["O", 0.1058, 0.6189, 0.7089], ["O", 0.2437, 0.8181, 0.7113], ["O", 0.2495, 0.0177, 0.9487], ["Ti", 0.9965, 0.3906, 0.6098], ["O", 0.0095, 0.9454, 0.7058], ["O", 0.7276, 0.5026, 0.5189], ["O", 0.9502, 0.759, 0.7473], ["O", 0.2573, 0.5233, 0.9478], ["O", 0.6212, 0.5576, 0.6088], ["O", 0.2786, 0.978, 0.6396], ["Ti", 0.0525, 0.2327, 0.6984], ["Sc", 0.6909, 0.0563, 0.7212], ["Ti", 0.2827, 0.8284, 0.6098], ["O", 0.391, 0.4107, 0.8472], ["O", 0.4887, 0.4719, 0.5006], ["O", 0.6146, 0.9299, 0.8159], ["O", 0.7178, 0.6453, 0.77], ["O", 0.8279, 0.3617, 0.7714], ["O", 0.6457, 0.3811, 0.8248], ["O", 0.9772, 0.0132, 0.6216], ["Ti", 0.5178, 0.2514, 0.6098], ["O", 0.9561, 0.28, 0.6498], ["Ti", 0.5905, 0.5017, 0.5479], ["O", 0.1366, 0.492, 0.8829], ["Ti", 0.8486, 0.4, 0.5181], ["O", 0.5551, 0.0349, 0.8883], ["O", 0.0252, 0.654, 0.9629], ["Ti", 0.3707, 0.7288, 0.7006], ["Ti", 0.5802, 0.6023, 0.7464], ["Ti", 0.6506, 0.1214, 0.9196], ["O", 0.3291, 0.7888, 0.4799], ["O", 0.4736, 0.5428, 0.7875], ["Ti", 0.7901, 0.2612, 0.671], ["O", 0.7896, 0.0626, 0.8692], ["O", 0.0564, 0.338, 0.8195], ["O", 0.5454, 0.1706, 0.9607], ["O", 0.4767, 0.7496, 0.7451], ["Sc", 0.1532, 0.5957, 0.8273], ["O", 0.5221, 0.3775, 0.6553], ["O", 0.136, 0.3788, 0.5825], ["O", 0.7538, 0.9838, 0.6644], ["O", 0.8914, 0.1577, 0.71], ["O", 0.9257, 0.0651, 0.8099], ["Ti", 0.6331, 0.4955, 0.6617], ["O", 0.884, 0.366, 0.5711]]}, "structure_after_r2scan": {"lattice_angstrom": [[11.361, 0.0, 0.0], [0.0, 11.361, 0.0], [0.0, 0.0, 31.817]], "sites_fractional": [["Ge", 0.0024, 0.0299, 0.4432], ["Ge", 0.2182, 0.2306, 0.4519], ["Ge", 0.0285, 0.5305, 0.4454], ["Ge", 0.2354, 0.7327, 0.442], ["Ge", 0.5328, 0.013, 0.4449], ["Ge", 0.7421, 0.2301, 0.4395], ["Ge", 0.5154, 0.5265, 0.4488], ["Ge", 0.721, 0.7428, 0.4456], ["Ge", 0.1272, 0.3771, 0.4037], ["Ge", 0.3721, 0.1282, 0.409], ["Ge", 0.1183, 0.8783, 0.4047], ["Ge", 0.3716, 0.6189, 0.4001], ["Ge", 0.622, 0.3804, 0.4044], ["Ge", 0.8796, 0.1321, 0.3939], ["Ge", 0.6259, 0.8768, 0.3961], ["Ge", 0.8715, 0.6282, 0.4053], ["Ge", 0.0065, 0.2594, 0.3549], ["Ge", 0.251, 0.0001, 0.36], ["Ge", 0.9963, 0.7527, 0.3585], ["Ge", 0.25, 0.4953, 0.3561], ["Ge", 0.4966, 0.2513, 0.3597], ["Ge", 0.7526, 0.0013, 0.3541], ["Ge", 0.4967, 0.747, 0.356], ["Ge", 0.7517, 0.4996, 0.3584], ["Ge", 0.125, 0.125, 0.3124], ["Ge", 0.375, 0.375, 0.3124], ["Ge", 0.125, 0.625, 0.3124], ["Ge", 0.375, 0.875, 0.3124], ["Ge", 0.625, 0.125, 0.3124], ["Ge", 0.875, 0.375, 0.3124], ["Ge", 0.625, 0.625, 0.3124], ["Ge", 0.875, 0.875, 0.3124], ["Ge", 0.0, 0.0, 0.2678], ["Ge", 0.25, 0.25, 0.2678], ["Ge", 0.0, 0.5, 0.2678], ["Ge", 0.25, 0.75, 0.2678], ["Ge", 0.5, 0.0, 0.2678], ["Ge", 0.75, 0.25, 0.2678], ["Ge", 0.5, 0.5, 0.2678], ["Ge", 0.75, 0.75, 0.2678], ["Ge", 0.125, 0.375, 0.2232], ["Ge", 0.375, 0.125, 0.2232], ["Ge", 0.125, 0.875, 0.2232], ["Ge", 0.375, 0.625, 0.2232], ["Ge", 0.625, 0.375, 0.2232], ["Ge", 0.875, 0.125, 0.2232], ["Ge", 0.625, 0.875, 0.2232], ["Ge", 0.875, 0.625, 0.2232], ["Ge", 0.0, 0.25, 0.1785], ["Ge", 0.25, 0.0, 0.1785], ["Ge", 0.0, 0.75, 0.1785], ["Ge", 0.25, 0.5, 0.1785], ["Ge", 0.5, 0.25, 0.1785], ["Ge", 0.75, 0.0, 0.1785], ["Ge", 0.5, 0.75, 0.1785], ["Ge", 0.75, 0.5, 0.1785], ["Ge", 0.125, 0.125, 0.1339], ["Ge", 0.375, 0.375, 0.1339], ["Ge", 0.125, 0.625, 0.1339], ["Ge", 0.375, 0.875, 0.1339], ["Ge", 0.625, 0.125, 0.1339], ["Ge", 0.875, 0.375, 0.1339], ["Ge", 0.625, 0.625, 0.1339], ["Ge", 0.875, 0.875, 0.1339], ["Ge", 0.0039, 0.9948, 0.0905], ["Ge", 0.2488, 0.2527, 0.0904], ["Ge", 0.9999, 0.503, 0.0887], ["Ge", 0.2504, 0.7506, 0.0871], ["Ge", 0.497, 0.0021, 0.0883], ["Ge", 0.7479, 0.2482, 0.0897], ["Ge", 0.5064, 0.4974, 0.0878], ["Ge", 0.75, 0.7456, 0.0891], ["Ge", 0.1314, 0.3824, 0.0451], ["Ge", 0.3625, 0.1254, 0.0443], ["Ge", 0.1238, 0.877, 0.041], ["Ge", 0.3807, 0.6239, 0.0438], ["Ge", 0.6312, 0.3691, 0.0412], ["Ge", 0.8754, 0.1196, 0.0493], ["Ge", 0.6336, 0.882, 0.0464], ["Ge", 0.8623, 0.6086, 0.0423], ["Ge", 0.9939, 0.2547, 0.0098], ["Ge", 0.1974, 0.0515, 0.999], ["Ge", 0.9763, 0.7529, 0.005], ["Ge", 0.2892, 0.4706, 0.9995], ["Ge", 0.485, 0.2547, 0.0025], ["Ge", 0.7855, 0.9762, 0.0016], ["Ge", 0.5132, 0.7534, 0.0055], ["Ge", 0.7814, 0.4505, 0.9901], ["O", 0.267, 0.2278, 0.8041], ["O", 0.6363, 0.8671, 0.6027], ["O", 0.1908, 0.7028, 0.6257], ["O", 0.0889, 0.1548, 0.9823], ["O", 0.5873, 0.637, 0.6867], ["O", 0.4329, 0.85, 0.9731], ["O", 0.8458, 0.429, 0.8631], ["O", 0.8953, 0.345, 0.9792], ["O", 0.7968, 0.9757, 0.7568], ["O", 0.7024, 0.1986, 0.6298], ["O", 0.1592, 0.9023, 0.5787], ["Ti", 0.0579, 0.661, 0.653], ["Ti", 0.8633, 0.6893, 0.7856], ["O", 0.3326, 0.5806, 0.7014], ["O", 0.7499, 0.0257, 0.5539], ["Ti", 0.4858, 0.8944, 0.777], ["O", 0.3961, 0.8144, 0.5697], ["Ti", 0.9197, 0.4137, 0.8131], ["O", 0.9747, 0.9231, 0.8965], ["O", 0.8071, 0.2767, 0.4864], ["O", 0.7517, 0.0443, 0.9544], ["O", 0.4917, 0.282, 0.769], ["O", 0.1337, 0.6315, 0.465], ["O", 0.1023, 0.9515, 0.7733], ["O", 0.8936, 0.0055, 0.4821], ["Ti", 0.6676, 0.6516, 0.9231], ["O", 0.2236, 0.4815, 0.7817], ["Ti", 0.4614, 0.6003, 0.8398], ["O", 0.5527, 0.9409, 0.4941], ["O", 0.1528, 0.1429, 0.5667], ["O", 0.6889, 0.1627, 0.7892], ["O", 0.7543, 0.8148, 0.4935], ["Ti", 0.9238, 0.7795, 0.882], ["Ti", 0.281, 0.4372, 0.8919], ["O", 0.2423, 0.2856, 0.8939], ["O", 0.8578, 0.7916, 0.8302], ["O", 0.4903, 0.7534, 0.8271], ["O", 0.313, 0.6093, 0.8632], ["O", 0.2193, 0.7554, 0.9414], ["O", 0.3514, 0.9668, 0.7969], ["Ti", 0.7473, 0.0346, 0.812], ["Ti", 0.526, 0.8822, 0.8686], ["O", 0.5884, 0.5579, 0.8801], ["O", 0.1327, 0.078, 0.8399], ["O", 0.9437, 0.7737, 0.6493], ["O", 0.6079, 0.66, 0.9767], ["O", 0.3374, 0.3671, 0.7251], ["O", 0.4113, 0.7792, 0.6479], ["O", 0.6003, 0.7882, 0.9042], ["Ti", 0.9067, 0.9255, 0.6604], ["O", 0.2838, 0.0772, 0.7307], ["Ti", 0.1347, 0.6332, 0.9245], ["Ti", 0.7455, 0.9762, 0.5015], ["O", 0.9915, 0.5363, 0.6277], ["O", 0.3703, 0.8806, 0.8824], ["O", 0.1603, 0.1613, 0.6611], ["Ti", 0.3551, 0.3557, 0.7911], ["O", 0.7714, 0.4227, 0.6664], ["O", 0.3642, 0.2623, 0.5914], ["Sc", 0.5409, 0.7275, 0.6069], ["O", 0.6654, 0.0998, 0.4603], ["O", 0.441, 0.1834, 0.6734], ["Ti", 0.3042, 0.0973, 0.6777], ["Ti", 0.9607, 0.045, 0.7515], ["O", 0.8173, 0.7007, 0.9137], ["O", 0.9748, 0.4698, 0.4924], ["O", 0.5855, 0.6685, 0.46], ["Ti", 0.2246, 0.0619, 0.7871], ["Ti", 0.668, 0.323, 0.7733], ["O", 0.1715, 0.7294, 0.7873], ["O", 0.6738, 0.2693, 0.8977], ["O", 0.967, 0.5689, 0.8031], ["O", 0.391, 0.3652, 0.9796], ["O", 0.5336, 0.0911, 0.5968], ["Ti", 0.2369, 0.274, 0.5583], ["Ti", 0.1319, 0.2319, 0.8559], ["Ti", 0.1084, 0.8048, 0.7456], ["Ti", 0.9514, 0.0608, 0.8677], ["O", 0.0625, 0.6969, 0.8756], ["O", 0.5369, 0.982, 0.7351], ["Sc", 0.4701, 0.7883, 0.513], ["O", 0.1068, 0.3775, 0.7049], ["O", 0.8808, 0.8618, 0.984], ["Ti", 0.4812, 0.3107, 0.7093], ["Ti", 0.6722, 0.0195, 0.6057], ["O", 0.5376, 0.6573, 0.547], ["Ti", 0.6936, 0.4123, 0.8781], ["O", 0.6606, 0.237, 0.712], ["O", 0.7261, 0.4859, 0.9394], ["O", 0.1073, 0.1271, 0.4658], ["O", 0.0028, 0.1962, 0.8892], ["O", 0.5989, 0.4455, 0.7289], ["O", 0.2613, 0.2876, 0.5008], ["Ti", 0.3193, 0.8781, 0.9347], ["Ti", 0.2088, 0.4933, 0.7246], ["O", 0.0754, 0.1621, 0.7489], ["Ti", 0.1322, 0.0346, 0.6071], ["O", 0.5765, 0.35, 0.5706], ["O", 0.1039, 0.6189, 0.7067], ["O", 0.2368, 0.8218, 0.7096], ["O", 0.2485, 0.0149, 0.949], ["Ti", 0.9985, 0.3897, 0.6083], ["O", 0.0001, 0.9462, 0.7054], ["O", 0.7288, 0.5067, 0.519], ["O", 0.9458, 0.7566, 0.7468], ["O", 0.2502, 0.517, 0.9473], ["O", 0.6205, 0.5585, 0.608], ["O", 0.2753, 0.9789, 0.638], ["Ti", 0.0495, 0.2333, 0.6969], ["Sc", 0.6858, 0.058, 0.7188], ["Ti", 0.2809, 0.8294, 0.6076], ["O", 0.3864, 0.4089, 0.8454], ["O", 0.4921, 0.4685, 0.4989], ["O", 0.6076, 0.9364, 0.8161], ["O", 0.7128, 0.6449, 0.7696], ["O", 0.8257, 0.3649, 0.7703], ["O", 0.6409, 0.3914, 0.8231], ["O", 0.9775, 0.0157, 0.6217], ["Ti", 0.5185, 0.2512, 0.6094], ["O", 0.9533, 0.2806, 0.6486], ["Ti", 0.5892, 0.5011, 0.5464], ["O", 0.1356, 0.4888, 0.8804], ["Ti", 0.8493, 0.4033, 0.5172], ["O", 0.5519, 0.03, 0.891], ["O", 0.0214, 0.6556, 0.9627], ["Ti", 0.3651, 0.7336, 0.6997], ["Ti", 0.5749, 0.605, 0.7452], ["Ti", 0.6474, 0.122, 0.9201], ["O", 0.3282, 0.7884, 0.4803], ["O", 0.4672, 0.5465, 0.786], ["Ti", 0.7875, 0.2642, 0.6701], ["O", 0.7841, 0.0616, 0.869], ["O", 0.0494, 0.3291, 0.8193], ["O", 0.5455, 0.1747, 0.9614], ["O", 0.4726, 0.754, 0.744], ["Sc", 0.1526, 0.5991, 0.8266], ["O", 0.5196, 0.3795, 0.6547], ["O", 0.1407, 0.3809, 0.583], ["O", 0.751, 0.9837, 0.6628], ["O", 0.886, 0.1596, 0.7092], ["O", 0.9199, 0.0644, 0.8097], ["Ti", 0.631, 0.4981, 0.6606], ["O", 0.8865, 0.3636, 0.5698]]}, "definitions": "The barrier for holes is the channel's valence edge less the insulator's, and that for electrons is the insulator's conduction edge less the channel's. By our own rule, the glass's valence edge passes over one filled level for every 20 anions, which in oxides usually puts it 0.2 to 0.7 eV under the highest, and with nitrogen can put it further. Its conduction edge passes over up to as many empty levels that are spread over fewer than ten atoms.", "run_times": ["r²SCAN and HSE06 on the channel's crystal in our DFT code (8 atoms): 44 s on 16 vCPUs (Intel Xeon).", "melt, quench and vibrations of the glass with PET-MAD, 6 runs (106 atoms): 1,578 to 1,669 s each on 4 vCPUs (AMD EPYC).", "r²SCAN relaxation of the glass in our DFT code, 6 runs (106 atoms): 140 to 824 s each on 16 vCPUs (AMD EPYC, Intel Xeon).", "levels of the glass in our DFT code, once with HSE06 and twice with dielectric-dependent PBE0, 6 runs (106 atoms): 296 to 1,146 s each on 16 vCPUs (AMD EPYC, Intel Xeon).", "melt and quench of the insulator on the channel with PET-MAD, 10 runs (231 atoms): 574 to 2,072 s each on 16 vCPUs (AMD EPYC, Intel Xeon).", "r²SCAN relaxation of the stack in our DFT code, 10 runs (231 atoms): 263 to 1,031 s each on 16 vCPUs (AMD EPYC, Intel Xeon)."]}